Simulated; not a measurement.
{"formula": "Ti2Ta3Rh", "space_group": "C2/m", "property": "electric field gradients and quadrupole couplings", "method": {"name": "r²SCAN", "program": "dft", "known_error": "In our tests on 74 crystals, 83 quadrupole couplings of various elements lay typically 10% from the measured ones, and within 25% four times in five, though small ones can be far off."}, "notes": ["The gradients are for atoms at rest. Vzz is the tensor's principal value of largest size. A coupling is the size of eQVzz/h, for the isotope's tabulated quadrupole moment Q (Stone, IAEA, INDC(NDS)-0833, 2021). A site's number counts its element's sites in the structure's order.", "Spin–orbit coupling is left out, which can move the gradients at and beside Ta. In our tests it moved some heavy elements' by next to nothing, and Bi's in Bi₂Se₃ by over half."], "caution": "Some of these results are doubtful; see the notes after them.", "values": {"sites": {"Ti1": {"Vzz_1e21_V_per_m2": -0.79, "asymmetry": 0.31, "Vzz_axis": "at 81° to its shortest bond (to Rh)", "isotope": "49Ti", "quadrupole_coupling_size_MHz": 4.73, "highest_NQR_line_MHz": 1.0}, "Ti2": {"Vzz_1e21_V_per_m2": 1.36, "asymmetry": 0.14, "Vzz_axis": "at 63° to its shortest bond (to Rh)", "isotope": "49Ti", "quadrupole_coupling_size_MHz": 8.11, "highest_NQR_line_MHz": 1.73}, "Ta1": {"Vzz_1e21_V_per_m2": 9.15, "asymmetry": 0.01, "isotope": "181Ta", "quadrupole_coupling_size_MHz": 701, "highest_NQR_line_MHz": 150}, "Ta2": {"Vzz_1e21_V_per_m2": 10.3, "asymmetry": 0.07, "isotope": "181Ta", "quadrupole_coupling_size_MHz": 790, "highest_NQR_line_MHz": 169}, "Ta3": {"Vzz_1e21_V_per_m2": 12.4, "asymmetry": 0.17, "isotope": "181Ta", "quadrupole_coupling_size_MHz": 953, "highest_NQR_line_MHz": 204}, "Rh": {"Vzz_1e21_V_per_m2": 7.8, "asymmetry": 0.62}}}, "structure": {"cell": {"a": 10.257, "b": 3.217, "c": 12.96, "beta": 110.31}, "sites": [["Ti", "4i", 0.0049, 0, 0.1313], ["Ti", "4i", 0.3292, 0, 0.4526], ["Ta", "4i", 0.0057, 0, 0.3754], ["Ta", "4i", 0.3303, 0, 0.2118], ["Ta", "4i", 0.3329, 0, 0.9594], ["Rh", "4i", 0.3334, 0, 0.7053]], "relaxed_in": "r²SCAN", "starting_structure": "a calculated one from the Alexandria database"}, "ground_state": {"method": "r²SCAN", "program": "dft", "energy_above_hull_meV_per_atom": 91, "magnetic_order": "none"}, "notes_on_the_results": {"notes": ["At Ta1, Ta2, Ta3 and Rh, a coarser mesh of k-points may change the gradient by up to a quarter, or by 0.04 × 10²¹ V/m² where it is small."]}, "run_times": {"this_property": ["r²SCAN single point with electric field gradients, 2 runs (12 atoms): 19 s (432 k-points) and 47 s (960 k-points) on 16 vCPUs (Intel Xeon)."]}}